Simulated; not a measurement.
{"formula": "AuIn3Sn", "space_group": "C2/m", "property": "Mössbauer parameters", "of": {"nucleus": "197Au"}, "method": {"name": "r²SCAN", "program": "dft", "known_error": "Those of linear gold(I) were 11 to 38% too small, and those of square-planar gold(III) up to 1.9 mm/s off, most of all where the measured one is near zero."}, "notes": ["Spin–orbit coupling is left out, which can move the gradients at and beside Au, In and Sn. In our tests it moved some heavy elements' by next to nothing, and Bi's in Bi₂Se₃ by over half.", "The line was fitted to shifts from −1.47 to +2.45 mm/s, so one outside that range may be further off.", "The remaining notes are on the crystal's structure and ground state.", "r²SCAN puts grey tin, the reference for Sn, about 0.1 eV per atom too far below white tin, the metal (against the real difference in Mehl et al., arXiv:2010.07168). So a metal's formation energy can be about 0.1 eV too high for each Sn atom, as our fit to measured intermetallics also finds, with a wide scatter. That changes its energy above the hull only where elemental Sn is a competing phase."], "structure": {"cell": {"a": 10.88, "b": 8.909, "c": 6.638, "beta": 127.11}, "sites": [["Au", "4i", 0.2428, 0, 0.358], ["In", "4i", 0.4507, 0, 0.2196], ["In", "8j", 0.2273, 0.303, 0.2488], ["Sn", "4i", 0.0628, 0, 0.8096]], "relaxed_in": "r²SCAN", "starting_structure": "a calculated one from the Alexandria database"}, "values": {"sites": {"Au": {"isomer_shift_mm_per_s": null, "quadrupole_splitting_mm_per_s": 0.38, "Vzz_1e21_V_per_m2": 3.58, "asymmetry": 0.2, "Vzz_axis": "at 78° to its shortest bond (to In)"}}}, "ground_state": {"method": "r²SCAN", "program": "dft", "energy_above_hull_meV_per_atom": 123, "magnetic_order": "none"}, "notes_on_the_results": {"notes": ["The parameters are for atoms at rest. Velocities are for the γ ray of 77.3 keV. The splitting has the sign of eQVzz, for the ground level's tabulated quadrupole moment Q of +547 mb (Stone, IAEA, INDC(NDS)-0833, 2021).", "At Au the isomer shift comes out as +3.65 mm/s.", "At Au, a coarser mesh of k-points changes the quadrupole splitting by 0.03 mm/s.", "By Löwdin's projections in the DFT code, Au's d orbitals hold 9.58 electrons, and dxy + dx²−y² − (dxz + dyz)/2 − dz² is −0.01, with z along the axis of Vzz. These counts move charge from anions to cations, so they compare only between sites with like neighbours, and to about 0.03 electron. A positive imbalance makes Vzz more positive, but uneven p orbitals, which aren't counted, often outweigh it.", "The isomer shift is against a source in Pt, from the density at the nucleus by a straight line that is fitted to the measured shifts of 12 sites. It misses those by nearly a fifth of their range, so the shift isn't given as a value."]}, "run_times": {"this_property": ["r²SCAN single point with electric field gradients (10 atoms, 1,600 k-points): 67 s on 16 vCPUs (Intel Xeon).", "r²SCAN single point with electric field gradients on a coarser k-mesh as a check (10 atoms, 810 k-points): 2.5 min on 4 vCPUs (Intel Xeon).", "r²SCAN single point (10 atoms, 360 k-points): 16 s on 16 vCPUs (AMD EPYC).", "Together these used 32 vCPU-minutes."]}}